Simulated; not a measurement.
{"series": "Films of NbRh3 (space group Pm-3m) with diffuse faces", "what_changes": "the face and the current's direction", "about": "These values are gathered from the members' own records, and the series may have further members that aren't given here. A pair of members is compared in the methods that have both. The methods disagree on it if two put it in opposite orders, each by more than any stated margin, and it's otherwise too close to tell if one is within that margin. Signs are counted likewise. A percentage is null where the mean size is within the margin. Agreement between methods doesn't show that they're right.", "quantities": [{"quantity": "the resistivity at 10 nm and 295 K, in µΩ cm", "methods_and_checks": ["Plane-wave PAW DFT, on perfect crystals, each at its functional's own 0 K lattice. Each film or square line is a flawless single crystal at 295 K, with the bulk's bands, and with walls that are assumed to scatter every electron diffusely. Grain boundaries, liners, surface states and confinement are left out, so the narrowest widths only show that model's limit. It's solved in the relaxation-time approximation, in which each state takes the transport time of the nearest patch of the Fermi surface in the bulk's full Boltzmann solution for scattering by phonons. A mean is over 192 evenly spread orientations, as for long grains in series. This model passed its lab check on elemental metals' films. With diffuse faces the main method differed from 16 measured rises in resistivity of thin single-crystal films, of 6 elemental metals and nearly all from one laboratory, by 39% on average (12 too low), where our limit for passing is 50%, and gave about half of the one magnet's. It differed from 12 less certain values by a factor of 1.5 on average. An earlier study of this model missed a stricter limit on more films. Lines are unchecked. No compound has a firm check. The indices count a conventional cell whose a, b and c are 3.87, 3.87 and 3.87 Å."], "members": [{"member": "(001), with the current along [100]", "r²SCAN": 13.2, "PBEsol": 12.6, "RPBE": 14.3, "r²SCAN with spin–orbit coupling": 13.4}, {"member": "(001), with the current at right angles to [100]", "r²SCAN": 13.2, "PBEsol": 12.6, "RPBE": 14.3, "r²SCAN with spin–orbit coupling": 13.4}, {"member": "(110), with the current along [001]", "r²SCAN": 12.8, "PBEsol": 12.3, "RPBE": 14.0, "r²SCAN with spin–orbit coupling": 12.9}, {"member": "(110), with the current at right angles to [001]", "r²SCAN": 13.2, "PBEsol": 12.5, "RPBE": 14.4, "r²SCAN with spin–orbit coupling": 13.3}, {"member": "(111), with the current along [10-1]", "r²SCAN": 13.5, "PBEsol": 12.9, "RPBE": 14.7, "r²SCAN with spin–orbit coupling": 13.7}, {"member": "(111), with the current at right angles to [10-1]", "r²SCAN": 13.5, "PBEsol": 12.9, "RPBE": 14.7, "r²SCAN with spin–orbit coupling": 13.7}], "agreement": {"margin": 0.1, "all methods": {"on_each_member's_sign": {"agree": 6, "disagree": 0}, "on_each_pair's_order": {"agree": 11, "disagree": 0, "too_close_to_tell": 4}}, "PBEsol against r²SCAN": {"on_each_member's_sign": {"agree": 6, "disagree": 0}, "on_each_pair's_order": {"agree": 11, "disagree": 0, "too_close_to_tell": 4}, "mean_difference": -0.6, "mean_absolute_difference_as_percent_of_the_mean_size": 4.5, "mean_absolute_difference_in_changes_between_members_as_percent_of_their_mean_size": 22.7}, "RPBE against r²SCAN": {"on_each_member's_sign": {"agree": 6, "disagree": 0}, "on_each_pair's_order": {"agree": 11, "disagree": 0, "too_close_to_tell": 4}, "mean_difference": 1.17, "mean_absolute_difference_as_percent_of_the_mean_size": 8.8, "mean_absolute_difference_in_changes_between_members_as_percent_of_their_mean_size": 18.2}, "r²SCAN with spin–orbit coupling against r²SCAN": {"on_each_member's_sign": {"agree": 6, "disagree": 0}, "on_each_pair's_order": {"agree": 11, "disagree": 0, "too_close_to_tell": 4}, "mean_difference": 0.167, "mean_absolute_difference_as_percent_of_the_mean_size": 1.3, "mean_absolute_difference_in_changes_between_members_as_percent_of_their_mean_size": 18.2}}}]}